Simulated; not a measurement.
{"formula": "HfRuPt2", "space_group": "P4/mmm", "property": "electric field gradients and quadrupole couplings", "method": {"name": "r²SCAN", "program": "dft", "known_error": "These runs use's own PAW data, which differ from the ground state's."}, "notes": ["The gradients are for atoms at rest. Vzz is the tensor's principal value of largest size. A coupling is the size of eQVzz/h, for the isotope's tabulated quadrupole moment Q (Stone, IAEA, INDC(NDS)-0833, 2021).", "Spin–orbit coupling is left out, which can move the gradients at and beside Hf and Pt. In our tests it moved some heavy elements' by next to nothing, and Bi's in Bi₂Se₃ by over half.", "We haven't compared a gradient at Pt with measurement, so the known error doesn't cover it."], "caution": "Some of these results are doubtful; see the notes after them.", "values": {"sites": {"Hf": {"Vzz_1e21_V_per_m2": 1.47, "asymmetry": 0.0, "isotope": "177Hf", "quadrupole_coupling_size_MHz": 119, "highest_NQR_line_MHz": 25.6}, "Ru": {"Vzz_1e21_V_per_m2": -3.16, "asymmetry": 0.0, "isotope": "101Ru", "quadrupole_coupling_size_MHz": 35.2, "highest_NQR_line_MHz": 10.6}, "Pt": {"Vzz_1e21_V_per_m2": 6.52, "asymmetry": 0.1, "Vzz_axis": "at right angles to c"}}}, "structure": {"cell": {"a": 3.914, "c": 4.079}, "sites": [["Hf", "1a", 0, 0, 0], ["Ru", "1c", 0.5, 0.5, 0], ["Pt", "2e", 0, 0.5, 0.5]], "relaxed_in": "r²SCAN", "starting_structure": "a calculated one from the Alexandria database"}, "ground_state": {"method": "r²SCAN", "program": "dft", "energy_above_hull_meV_per_atom": 35, "magnetic_order": "none"}, "notes_on_the_results": {"notes": ["Among the atoms of Pt, Vzz lies along 2 different directions.", "By Löwdin's projections in the DFT code, Pt's d orbitals hold 8.84 electrons, and dxy + dx²−y² − (dxz + dyz)/2 − dz² is −0.01, with z along the axis of Vzz. These counts move charge from anions to cations, so they compare only between sites with like neighbours, and to about 0.03 electron. A positive imbalance makes Vzz more positive, but uneven p orbitals, which aren't counted, often outweigh it.", "The gradient at Pt is what is left of large parts that cancel.", "At Hf and Ru, a coarser mesh of k-points may change the gradient by up to a quarter, or by 0.04 × 10²¹ V/m² where it is small."]}, "run_times": {"this_property": ["r²SCAN single point with electric field gradients (4 atoms, 15,200 k-points): 1.7 min on 4 vCPUs (Intel Xeon).", "r²SCAN single point with electric field gradients on a coarser k-mesh as a check (4 atoms, 6,300 k-points): 73 s on 4 vCPUs (Intel Xeon).", "r²SCAN single point (4 atoms, 3,168 k-points): 25 s on 4 vCPUs (AMD EPYC).", "Together these used 13 vCPU-minutes."]}}